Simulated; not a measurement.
{"material": "amorphous SiO₂/largely crystalline HfO₂ with an oxide layer of 50% Lu and 50% Nb, at 3.6×10¹⁴ cations/cm²", "family": "thinner and thicker dipole layers between amorphous silica and largely crystalline hafnia", "design": {"dopant": "Lu", "codopant": "Nb", "share": 50, "cations": 4}, "added_cations_1e14_per_cm2": {"Lu": 1.81, "Nb": 1.81}, "method": "Learned potentials made this structure. NEP89 quenched the two films, and PET-MAD relaxed them, and then, with every mass set to 25 u, melted the middle of the stack at 5000 K, held it at 3200 K for 4.5 ps, cooled it to 1400 K in 9 ps and then to 100 K, and relaxed it. r²SCAN at 500 eV (PAW, Γ point, dipole correction) then relaxed it for up to 12 steps, towards 0.12 eV/Å. Atoms tagged 0 stayed where the potentials put them, and those tagged 2 moved as one body. The undoped stacks' and crystalline oxides' values were calculated beforehand in the DFT code, with the same PAW files. A threshold shift is the vacuum step of a blank, which is the same stack with a layer of HfO₂, less this stack's. The blank's layer has as many cations as this one. What HSE06 adds to the blank is taken from a blank with eight. No cell was tested for whether bonds still join the silica to the hafnia.", "check_against_measurements": "At this dose the method failed its check. With La, Al and Y, mean shifts from the blank were 0.165 V off, where predicting no shift gives 0.166, though the three came out in the measured order. From the stack with no layer, which wasn't the check's zero, they were 0.05 V off. The measured values were interpolated or scaled from other doses, and the other elements and quantities are unchecked at this one. No measured shift was compared for Lu. No measured shift was compared for Nb.", "limits": "There is no silicon channel, gate metal or fixed charge, and the layer was put at the interface by hand. The potentials have no explicit long-range electrostatics. PET-MAD's energies favour large dipoles more than r²SCAN's do, so it probably exaggerates differences between layers. The slab's free faces can set its gap. The melt's height is fixed by an assumed volume for each oxide, which the added thickness mostly repeats.", "note": "This is one small glass. Its step scatters from glass to glass by 0.6 to 1.2 V, depending on the layer, so only the mean of many is a prediction. A state's shares are as the DFT code divides it among the atoms, and another division would give other shares.", "zero_of_the_shifts": "The blank only adds HfO₂ to HfO₂, which should shift nothing, yet its vacuum step lies 0.21 ± 0.05 V from that of the stack with no layer, for an unknown cause. So the zero of these shifts is unsure by about that much, and those from the blank were mostly more negative than the measured ones. This layer's mean shift is negative from the blank and positive from the stack with no layer, so the calculation doesn't show which way it moves a threshold.", "threshold_shift_of_all_cells_V": {"mean": -0.045, "standard_error": 0.076, "cells": 127, "mean_from_the_stack_with_no_layer": 0.175}, "r2SCAN": {"vacuum_step_hafnia_less_silica_eV": -1.279, "slab_gap_eV": 3.876, "highest_filled_state_shares": {"O": 0.93, "Si": 0.0, "Hf": 0.04, "Nb": 0.0, "Lu": 0.03}, "lowest_empty_state_shares": {"O": 0.34, "Si": 0.0, "Hf": 0.09, "Nb": 0.57, "Lu": 0.0}, "threshold_shift_V": -0.559, "largest_force_left_eV_per_angstrom": 0.111, "dopants": {"Lu": {"effective_coordination_number": 5.16, "oxygen_bond_angstrom": 2.21, "share_of_its_oxygens_on_Si": 0.36, "share_of_its_oxygens_on_Hf": 0.64}, "Nb": {"effective_coordination_number": 4.59, "oxygen_bond_angstrom": 1.901, "share_of_its_oxygens_on_Si": 0.3, "share_of_its_oxygens_on_Hf": 0.7}}, "Si_O_Si_bridges": 44, "oxygens_on_one_Si": 8, "O_O_bonds": 0}, "structure_from_the_learned_potentials": {"cell_angstrom": [10.5, 10.5, 28.0], "elements": "O Si Si O O Si Si O O Si O O O O O O Si Si O O O O O Si O O O O O Si O O Si Si Si O O O O O Si O Si O O Si O Si O O O O O O Si Si Si O Si O Si O O O O O Si Si Si O O O O O O O Hf O O Hf Hf O Hf O Hf O O Hf O O O Hf O O Hf O Hf O O Hf O O O O Hf O O O Hf Hf O O O Hf O Hf O Hf O O O Hf O Hf O Hf O O O Hf O O Hf O O Hf O Hf O O O Hf O O Nb O O O O O O O Lu Lu Nb O", "tags": "011101101001001000001100111100000101100011010011010001100011010011011000122121121211212112122221111211222212211222212111211221121211122122112122111111111111", "positions_angstrom": [[3.617, 1.126, 7.466], [1.58, 1.242, 11.018], [7.749, 0.614, 11.862], [8.129, 0.984, 10.334], [2.63, 7.328, 5.639], [6.444, 6.096, 12.316], [2.62, 3.24, 12.917], [6.095, 4.151, 5.876], [8.055, 5.888, 12.091], [1.507, 3.139, 6.262], [9.418, 0.23, 6.093], [1.369, 7.965, 9.812], [2.141, 4.634, 6.023], [0.182, 6.115, 6.085], [5.936, 2.983, 10.315], [10.441, 2.784, 5.93], [6.279, 2.517, 6.067], [1.749, 6.162, 6.415], [7.219, 9.412, 6.945], [8.988, 1.961, 8.016], [2.431, 4.866, 12.671], [6.698, 1.788, 12.506], [2.459, 2.173, 5.365], [8.832, 9.543, 7.046], [5.983, 4.754, 13.077], [4.514, 8.579, 10.97], [3.999, 0.911, 16.724], [2.368, 8.083, 12.837], [9.32, 8.074, 6.65], [2.61, 7.685, 8.735], [4.846, 8.746, 6.406], [6.202, 2.205, 7.666], [6.778, 5.261, 6.867], [9.415, 6.652, 11.909], [9.443, 6.507, 7.021], [0.215, 1.032, 10.14], [6.811, 9.755, 11.932], [1.699, 2.822, 7.857], [9.465, 6.393, 8.653], [7.808, 2.2, 5.615], [2.701, 9.66, 13.291], [5.846, 6.266, 10.792], [3.26, 8.761, 6.183], [0.156, 5.908, 11.02], [5.09, 1.649, 5.35], [9.194, 1.832, 6.391], [2.72, 1.552, 9.893], [5.191, 9.784, 11.812], [9.324, 9.931, 8.544], [9.387, 7.901, 10.834], [3.969, 6.852, 9.049], [2.619, 8.9, 7.66], [6.53, 4.688, 8.367], [2.04, 0.042, 12.058], [5.361, 2.167, 11.596], [3.077, 2.262, 8.493], [6.088, 8.315, 7.312], [6.265, 6.781, 6.822], [10.449, 7.092, 9.839], [1.498, 2.568, 11.943], [3.602, 1.123, 5.835], [4.123, 2.822, 12.402], [8.343, 5.433, 6.522], [1.749, 6.509, 8.023], [8.933, 0.584, 12.912], [10.186, 6.846, 13.319], [5.746, 3.326, 8.744], [9.34, 0.901, 9.266], [5.153, 7.459, 9.999], [5.972, 8.356, 8.945], [3.092, 10.142, 5.332], [4.138, 3.494, 8.593], [1.073, 6.302, 19.007], [0.222, 8.039, 20.644], [0.27, 9.79, 22.599], [1.445, 9.854, 18.883], [1.636, 9.789, 21.124], [2.036, 4.518, 17.062], [6.687, 1.076, 17.258], [6.885, 2.782, 21.142], [0.261, 8.185, 18.519], [5.474, 1.037, 20.654], [7.85, 2.767, 17.358], [1.442, 1.135, 16.871], [9.477, 4.533, 22.234], [6.587, 9.741, 19.017], [8.329, 9.786, 22.664], [2.931, 2.676, 16.358], [1.426, 2.723, 19.054], [7.996, 4.532, 20.856], [6.601, 2.841, 19.056], [6.885, 6.283, 21.142], [3.072, 9.787, 22.658], [8.331, 6.286, 22.664], [1.636, 2.788, 21.121], [9.464, 9.895, 18.629], [5.138, 8.147, 18.548], [7.298, 9.704, 15.368], [2.325, 2.842, 14.444], [6.888, 9.784, 21.138], [4.037, 9.817, 18.669], [9.515, 2.82, 18.483], [5.515, 2.782, 22.615], [5.47, 4.532, 20.656], [1.635, 6.289, 21.124], [2.751, 8.039, 20.84], [9.25, 5.096, 17.496], [8.0, 8.034, 20.851], [9.475, 8.035, 22.234], [5.226, 4.514, 18.639], [6.734, 6.272, 18.998], [5.471, 8.028, 20.655], [8.33, 2.782, 22.668], [9.477, 1.036, 22.233], [5.516, 6.281, 22.615], [2.652, 9.889, 16.897], [0.22, 4.538, 20.643], [5.105, 1.088, 18.483], [9.073, 1.02, 16.666], [7.333, 6.262, 15.479], [0.272, 2.788, 22.6], [6.021, 4.522, 15.047], [4.096, 2.914, 18.337], [4.218, 4.536, 22.236], [5.515, 9.785, 22.605], [2.987, 6.456, 16.625], [4.113, 6.255, 18.398], [2.754, 1.036, 20.838], [6.073, 7.395, 13.151], [4.218, 8.035, 22.236], [4.64, 3.326, 15.645], [9.084, 7.78, 17.403], [0.129, 1.092, 18.388], [2.75, 4.541, 20.84], [0.271, 6.286, 22.601], [7.854, 9.783, 17.361], [0.224, 1.042, 20.642], [4.22, 1.035, 22.235], [1.804, 6.299, 14.948], [2.326, 9.866, 14.827], [8.002, 1.035, 20.848], [0.48, 4.412, 18.475], [3.073, 2.788, 22.651], [3.073, 6.289, 22.656], [7.828, 6.314, 17.274], [4.876, 0.696, 11.083], [1.599, 8.023, 17.036], [4.616, 6.049, 15.521], [7.571, 3.06, 15.346], [6.591, 8.031, 17.177], [4.092, 8.324, 16.601], [4.371, 9.761, 13.242], [8.056, 1.057, 14.717], [5.826, 8.051, 15.086], [1.559, 6.455, 13.212], [6.603, 4.538, 17.178]]}, "structure_after_r2SCAN": {"cell_angstrom": [10.5, 10.5, 28.0], "elements": "O Si Si O O Si Si O O Si O O O O O O Si Si O O O O O Si O O O O O Si O O Si Si Si O O O O O Si O Si O O Si O Si O O O O O O Si Si Si O Si O Si O O O O O Si Si Si O O O O O O O Hf O O Hf Hf O Hf O Hf O O Hf O O O Hf O O Hf O Hf O O Hf O O O O Hf O O O Hf Hf O O O Hf O Hf O Hf O O O Hf O Hf O Hf O O O Hf O O Hf O O Hf O Hf O O O Hf O O Nb O O O O O O O Lu Lu Nb O", "tags": "011101101001001000001100111100000101100011010011010001100011010011011000122121121211212112122221111211222212211222212111211221121211122122112122111111111111", "positions_angstrom": [[3.617, 1.126, 7.466], [1.554, 1.33, 11.0], [7.732, 0.642, 11.822], [8.094, 1.004, 10.294], [2.63, 7.328, 5.639], [6.432, 6.177, 12.27], [2.602, 3.383, 12.85], [6.095, 4.151, 5.876], [8.044, 5.959, 12.1], [1.507, 3.139, 6.262], [9.418, 0.23, 6.093], [1.362, 7.971, 9.802], [2.141, 4.634, 6.023], [0.182, 6.115, 6.085], [5.938, 3.003, 10.314], [10.441, 2.784, 5.93], [6.279, 2.517, 6.067], [1.749, 6.162, 6.415], [7.219, 9.412, 6.945], [8.988, 1.961, 8.016], [2.458, 5.006, 12.569], [6.683, 1.819, 12.494], [2.459, 2.173, 5.365], [8.832, 9.543, 7.046], [5.925, 4.848, 13.012], [4.486, 8.62, 10.938], [3.945, 1.215, 16.633], [2.341, 8.21, 12.809], [9.32, 8.074, 6.65], [2.61, 7.685, 8.735], [4.846, 8.746, 6.406], [6.202, 2.205, 7.666], [6.778, 5.261, 6.867], [9.391, 6.744, 11.907], [9.443, 6.507, 7.021], [0.191, 1.078, 10.137], [6.79, 9.793, 11.876], [1.699, 2.822, 7.857], [9.465, 6.393, 8.653], [7.808, 2.2, 5.615], [2.678, 9.778, 13.262], [5.867, 6.301, 10.742], [3.26, 8.761, 6.183], [0.132, 5.965, 11.046], [5.09, 1.649, 5.35], [9.194, 1.832, 6.391], [2.713, 1.572, 9.888], [5.171, 9.819, 11.781], [9.324, 9.931, 8.544], [9.362, 7.952, 10.791], [3.969, 6.852, 9.049], [2.619, 8.9, 7.66], [6.53, 4.688, 8.367], [2.029, 0.149, 12.038], [5.337, 2.213, 11.594], [3.077, 2.262, 8.493], [6.088, 8.315, 7.312], [6.265, 6.781, 6.822], [10.433, 7.114, 9.83], [1.484, 2.683, 11.885], [3.602, 1.123, 5.835], [4.101, 2.884, 12.383], [8.343, 5.433, 6.522], [1.749, 6.509, 8.023], [8.928, 0.644, 12.851], [10.163, 6.998, 13.301], [5.746, 3.326, 8.744], [9.329, 0.908, 9.258], [5.136, 7.486, 9.989], [5.972, 8.356, 8.945], [3.092, 10.142, 5.332], [4.138, 3.494, 8.593], [1.039, 6.638, 18.896], [0.159, 8.372, 20.522], [0.207, 10.123, 22.477], [1.387, 10.168, 18.756], [1.573, 10.122, 21.002], [2.015, 4.833, 16.994], [6.626, 1.381, 17.115], [6.822, 3.115, 21.02], [0.2, 8.504, 18.397], [5.411, 1.37, 20.532], [7.788, 3.062, 17.236], [1.394, 1.427, 16.762], [9.414, 4.866, 22.112], [6.538, 10.065, 18.887], [8.266, 10.119, 22.542], [2.862, 2.972, 16.305], [1.367, 3.042, 18.926], [7.933, 4.865, 20.734], [6.554, 3.149, 18.936], [6.822, 6.616, 21.02], [3.009, 10.12, 22.536], [8.268, 6.619, 22.542], [1.573, 3.121, 20.999], [9.407, 10.229, 18.528], [5.097, 8.449, 18.429], [7.263, 9.999, 15.24], [2.274, 3.058, 14.386], [6.825, 10.117, 21.016], [3.989, 10.118, 18.579], [9.47, 3.165, 18.323], [5.452, 3.115, 22.493], [5.406, 4.864, 20.534], [1.572, 6.622, 21.002], [2.688, 8.372, 20.718], [9.242, 5.482, 17.398], [7.936, 8.367, 20.729], [9.412, 8.368, 22.112], [5.167, 4.815, 18.525], [6.689, 6.606, 18.881], [5.408, 8.36, 20.533], [8.267, 3.115, 22.546], [9.414, 1.368, 22.111], [5.453, 6.613, 22.493], [2.607, 10.185, 16.83], [0.156, 4.87, 20.521], [5.066, 1.387, 18.371], [9.026, 1.331, 16.559], [7.311, 6.552, 15.369], [0.209, 3.121, 22.478], [5.952, 4.814, 14.99], [4.046, 3.211, 18.266], [4.155, 4.869, 22.114], [5.451, 10.117, 22.483], [2.932, 6.766, 16.534], [4.073, 6.558, 18.286], [2.69, 1.369, 20.716], [6.035, 7.491, 13.069], [4.155, 8.368, 22.114], [4.576, 3.642, 15.615], [9.023, 8.138, 17.286], [0.067, 1.419, 18.264], [2.686, 4.874, 20.718], [0.208, 6.619, 22.479], [7.816, 10.085, 17.241], [0.161, 1.375, 20.52], [4.156, 1.368, 22.113], [1.778, 6.416, 14.863], [2.286, 10.076, 14.765], [7.939, 1.367, 20.726], [0.439, 4.751, 18.365], [3.01, 3.12, 22.529], [3.01, 6.622, 22.534], [7.782, 6.638, 17.156], [4.851, 0.742, 11.082], [1.539, 8.322, 16.916], [4.583, 6.369, 15.442], [7.516, 3.375, 15.237], [6.54, 8.345, 17.043], [4.044, 8.628, 16.509], [4.366, 9.807, 13.229], [8.02, 1.354, 14.59], [5.766, 8.347, 14.952], [1.533, 6.57, 13.129], [6.576, 4.854, 17.088]]}, "run_times": ["melt and quench of 2 cells with the learned potential PET-MAD, 64 runs (156 atoms): 2,317 to 8,830 s each on 4 vCPUs (AMD EPYC, Intel Xeon).", "r²SCAN relaxation, 128 runs (156 atoms): 82 to 700 s each on 16 vCPUs (AMD EPYC, Intel Xeon).", "HSE06 single point, 4 runs (156 atoms): 394 to 645 s each on 16 vCPUs (AMD EPYC, Intel Xeon)."]}